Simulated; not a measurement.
{"material": "amorphous SiO₂/largely crystalline HfO₂ with an oxide layer of 75% Y and 25% Mg", "family": "dipole layers between amorphous silica and largely crystalline hafnia", "design": {"dopant": "Mg", "codopant": "Y", "share": 75}, "added_cations_1e14_per_cm2": {"Mg": 1.81, "Y": 5.44}, "method": "Learned potentials made this structure. NEP89 quenched the two films, and PET-MAD relaxed them, and then, with every mass set to 25 u, melted the middle of the stack at 5000 K, held it at 3200 K for 4.5 ps, cooled it to 1400 K in 9 ps and then to 100 K, and relaxed it. r²SCAN at 500 eV (PAW, Γ point, dipole correction) then relaxed it for up to 12 steps, towards 0.12 eV/Å. Atoms tagged 0 stayed where the potentials put them, and those tagged 2 moved as one body. The undoped stacks' and crystalline oxides' values were calculated beforehand in the DFT code, with the same PAW files. A threshold shift is the vacuum step of a blank, which is the same stack with a layer of HfO₂, less this stack's.", "check_against_measurements": "This method missed its check: for six elements, differences between mean shifts were 0.32 V off, where 0.25 was allowed and predicting no change gives 0.44. That supports a large change's direction, and not its size. The other quantities are unchecked. Measured with Y alone, in other stacks: −0.14 V for 0.1 nm of its oxide, and −0.22 V for 0.7 nm (Zheng et al., IEEE Transactions on Electron Devices, 2022).", "limits": "There is no silicon channel, gate metal or fixed charge, and the layer was put at the interface by hand. The potentials have no explicit long-range electrostatics. PET-MAD's energies favour large dipoles more than r²SCAN's do, so it probably exaggerates differences between layers. The slab's free faces can set its gap. The melt's height is fixed by an assumed volume for each oxide, which the added thickness mostly repeats.", "note": "This is one small glass. Its step scatters from glass to glass by 0.6 to 1.2 V, depending on the layer, so only the mean of many is a prediction. A state's shares are as the DFT code divides it among the atoms, and another division would give other shares.", "zero_of_the_shifts": "The blank only adds HfO₂ to HfO₂, which should shift nothing, yet its vacuum step lies 0.26 ± 0.05 V from that of the stack with no layer, for an unknown cause. So the zero of these shifts is unsure by about that much, and those from the blank were mostly more negative than the measured ones.", "threshold_shift_of_all_cells_V": {"mean": -0.417, "standard_error": 0.074, "cells": 127, "mean_from_the_stack_with_no_layer": -0.151}, "r2SCAN": {"vacuum_step_hafnia_less_silica_eV": -0.669, "slab_gap_eV": 4.51, "highest_filled_state_shares": {"Si": 0.0, "O": 0.95, "Hf": 0.04, "Mg": 0.0, "Y": 0.0}, "lowest_empty_state_shares": {"Si": 0.06, "O": 0.59, "Hf": 0.16, "Mg": 0.1, "Y": 0.09}, "threshold_shift_V": -0.727, "largest_force_left_eV_per_angstrom": 0.031, "dopants": {"Mg": {"effective_coordination_number": 3.85, "oxygen_bond_angstrom": 1.97, "share_of_its_oxygens_on_Si": 0.62, "share_of_its_oxygens_on_Hf": 0.38}, "Y": {"effective_coordination_number": 4.55, "oxygen_bond_angstrom": 2.227, "share_of_its_oxygens_on_Si": 0.6, "share_of_its_oxygens_on_Hf": 0.3}}, "Si_O_Si_bridges": 41, "oxygens_on_one_Si": 13, "O_O_bonds": 0}, "structure_from_the_learned_potentials": {"cell_angstrom": [10.5, 10.5, 29.0], "elements": "Si O O Si O O O O O O O O O O Si O O O O Si O Si O Si O O O Si O O Si O Si Si O O O O O Si O O Si Si Si Si Si O O O O O O Si Si O O O Si Si Si Si O O O O O O Si Si O O O O Hf O O Hf Hf O O Hf O O O O O Hf Hf O O Hf Hf O O Hf O O O O O Hf O O O Hf Hf Hf O O Hf O O O Hf O O O O O O O O Hf O Hf Hf Hf Hf O O O O O O O O Hf Hf Hf Hf O O O O Mg O Mg O O O O O Y O O O Y Y Y Y O Y", "tags": "1001111100110100100000001010110110011001000101000001100100111100111110012212212222211111122211212111212122211212122211221122112121112212122211111111111111111111111", "positions_angstrom": [[4.708, 5.262, 9.817], [6.033, 1.217, 6.392], [3.886, 8.082, 8.708], [4.437, 4.959, 15.368], [0.954, 1.43, 12.114], [1.592, 9.82, 10.629], [10.431, 0.868, 9.489], [5.279, 6.26, 10.912], [4.447, 2.524, 8.118], [1.002, 2.716, 5.355], [4.859, 3.747, 10.372], [4.462, 2.856, 12.841], [8.086, 0.843, 8.078], [1.647, 7.407, 9.949], [3.244, 1.565, 8.648], [6.092, 9.52, 7.924], [1.743, 5.156, 11.765], [9.304, 9.105, 8.127], [6.905, 5.936, 6.12], [1.547, 9.244, 5.959], [5.449, 5.414, 8.371], [9.769, 4.477, 8.588], [0.288, 3.91, 7.488], [2.596, 6.413, 6.082], [5.653, 1.43, 11.004], [10.462, 9.365, 5.68], [8.57, 9.836, 10.449], [6.982, 0.121, 7.094], [9.359, 3.846, 12.611], [5.836, 5.058, 14.5], [2.14, 1.703, 5.97], [6.969, 3.632, 11.864], [1.699, 5.578, 10.266], [4.805, 9.402, 8.895], [7.857, 9.764, 6.026], [8.941, 3.617, 9.782], [4.737, 8.068, 13.991], [8.753, 5.523, 7.898], [1.642, 5.239, 5.484], [5.477, 2.942, 11.594], [5.622, 3.816, 6.219], [9.032, 7.354, 6.063], [8.516, 5.862, 6.334], [8.391, 0.072, 11.911], [4.952, 2.414, 6.568], [1.16, 0.897, 10.616], [9.152, 8.893, 6.491], [4.192, 6.049, 6.062], [2.104, 0.169, 5.418], [2.278, 7.878, 5.377], [9.487, 4.816, 5.472], [2.481, 1.75, 10.071], [3.006, 8.198, 12.039], [5.515, 5.344, 6.735], [2.284, 7.912, 8.459], [5.236, 9.435, 10.45], [2.138, 6.531, 7.637], [2.01, 1.713, 7.606], [9.13, 10.464, 9.048], [3.61, 8.986, 13.31], [1.559, 8.38, 11.349], [8.561, 3.241, 11.37], [3.814, 0.082, 8.486], [1.738, 9.137, 7.562], [0.324, 5.286, 9.527], [9.31, 10.008, 13.108], [3.096, 5.295, 9.535], [4.329, 10.396, 12.784], [5.509, 10.474, 11.646], [0.465, 4.179, 5.897], [3.65, 2.209, 5.62], [3.163, 4.868, 14.414], [7.28, 10.157, 23.579], [2.032, 3.146, 23.596], [7.588, 8.449, 19.506], [2.033, 10.151, 23.584], [4.476, 6.643, 23.645], [2.306, 8.435, 19.428], [5.905, 3.146, 22.104], [9.72, 3.15, 23.642], [7.28, 3.154, 23.572], [0.66, 10.152, 22.112], [9.721, 6.653, 23.636], [8.908, 1.31, 17.945], [2.319, 1.842, 14.56], [8.745, 10.134, 19.698], [6.776, 2.178, 14.637], [5.022, 3.039, 18.195], [7.517, 4.941, 19.478], [2.032, 6.653, 23.594], [4.476, 3.141, 23.64], [0.662, 3.153, 22.121], [2.039, 4.866, 19.557], [9.15, 3.059, 15.978], [10.045, 4.901, 21.826], [4.898, 10.19, 18.155], [2.068, 8.399, 21.632], [0.942, 10.164, 19.866], [6.185, 10.214, 19.905], [0.89, 1.521, 17.961], [7.317, 8.401, 21.627], [10.065, 6.692, 18.378], [10.043, 8.402, 21.82], [0.871, 6.666, 19.986], [2.071, 4.904, 21.639], [8.575, 8.402, 23.209], [3.324, 1.394, 23.217], [7.603, 1.376, 19.533], [3.425, 3.442, 19.339], [7.318, 4.909, 21.623], [2.24, 1.443, 19.42], [4.475, 10.144, 23.643], [3.356, 6.5, 19.393], [9.721, 10.152, 23.635], [8.571, 1.401, 23.206], [7.315, 1.402, 21.621], [3.42, 10.143, 19.653], [4.367, 6.312, 16.331], [10.044, 1.404, 21.822], [4.788, 1.394, 21.821], [4.917, 10.248, 16.082], [8.816, 5.129, 17.846], [4.794, 4.898, 21.83], [3.324, 8.393, 23.218], [3.693, 8.472, 17.805], [4.986, 6.772, 18.252], [8.572, 4.901, 23.209], [10.2, 10.122, 18.097], [5.906, 10.147, 22.11], [0.941, 3.148, 20.011], [6.18, 3.077, 19.951], [8.682, 6.674, 19.843], [2.068, 1.406, 21.633], [4.792, 8.395, 21.827], [10.008, 10.426, 15.997], [7.282, 6.652, 23.588], [5.963, 4.928, 18.115], [0.662, 6.652, 22.118], [5.911, 6.648, 22.115], [3.327, 4.894, 23.222], [9.95, 3.223, 17.86], [6.163, 6.684, 19.982], [0.829, 4.909, 17.946], [6.355, 1.422, 17.839], [6.888, 10.096, 12.395], [9.216, 7.937, 13.069], [8.95, 8.36, 17.914], [3.974, 8.427, 15.83], [7.966, 6.567, 13.425], [0.365, 7.946, 12.228], [2.525, 9.33, 14.452], [8.518, 1.621, 11.522], [3.76, 1.416, 17.967], [0.841, 0.314, 14.257], [4.553, 3.543, 16.247], [0.945, 8.349, 17.959], [8.678, 3.212, 19.497], [5.928, 6.576, 12.918], [8.034, 1.096, 15.975], [4.518, 1.606, 14.906], [7.896, 4.092, 14.288], [6.202, 8.406, 18.012], [2.281, 3.462, 13.042]]}, "structure_after_r2SCAN": {"cell_angstrom": [10.5, 10.5, 29.0], "elements": "Si O O Si O O O O O O O O O O Si O O O O Si O Si O Si O O O Si O O Si O Si Si O O O O O Si O O Si Si Si Si Si O O O O O O Si Si O O O Si Si Si Si O O O O O O Si Si O O O O Hf O O Hf Hf O O Hf O O O O O Hf Hf O O Hf Hf O O Hf O O O O O Hf O O O Hf Hf Hf O O Hf O O O Hf O O O O O O O O Hf O Hf Hf Hf Hf O O O O O O O O Hf Hf Hf Hf O O O O Mg O Mg O O O O O Y O O O Y Y Y Y O Y", "tags": "1001111100110100100000001010110110011001000101000001100100111100111110012212212222211111122211212111212122211212122211221122112121112212122211111111111111111111111", "positions_angstrom": [[4.686, 5.346, 9.803], [6.033, 1.217, 6.392], [3.886, 8.082, 8.708], [4.547, 5.308, 15.104], [0.909, 1.52, 12.032], [1.635, 9.901, 10.576], [10.44, 0.895, 9.432], [5.322, 6.369, 10.827], [4.447, 2.524, 8.118], [1.002, 2.716, 5.355], [4.779, 3.838, 10.362], [4.569, 2.975, 12.79], [8.086, 0.843, 8.078], [1.593, 7.476, 9.939], [3.244, 1.565, 8.648], [6.092, 9.52, 7.924], [1.661, 5.323, 11.774], [9.304, 9.105, 8.127], [6.905, 5.936, 6.12], [1.547, 9.244, 5.959], [5.449, 5.414, 8.371], [9.769, 4.477, 8.588], [0.288, 3.91, 7.488], [2.596, 6.413, 6.082], [5.72, 1.55, 10.886], [10.462, 9.365, 5.68], [8.603, 9.877, 10.451], [6.982, 0.121, 7.094], [9.401, 3.962, 12.481], [5.905, 5.4, 14.191], [2.14, 1.703, 5.97], [7.012, 3.76, 11.684], [1.654, 5.672, 10.264], [4.805, 9.402, 8.895], [7.857, 9.764, 6.026], [8.973, 3.578, 9.71], [4.914, 8.318, 13.787], [8.753, 5.523, 7.898], [1.642, 5.239, 5.484], [5.536, 3.052, 11.515], [5.622, 3.816, 6.219], [9.032, 7.354, 6.063], [8.516, 5.862, 6.334], [8.404, 0.148, 11.891], [4.952, 2.414, 6.568], [1.157, 0.963, 10.562], [9.152, 8.893, 6.491], [4.192, 6.049, 6.062], [2.104, 0.169, 5.418], [2.278, 7.878, 5.377], [9.487, 4.816, 5.472], [2.49, 1.813, 10.054], [3.122, 8.286, 11.901], [5.515, 5.344, 6.735], [2.284, 7.912, 8.459], [5.311, 9.485, 10.42], [2.138, 6.531, 7.637], [2.01, 1.713, 7.606], [9.14, 10.477, 9.032], [3.704, 9.142, 13.14], [1.634, 8.48, 11.324], [8.58, 3.294, 11.301], [3.814, 0.082, 8.486], [1.738, 9.137, 7.562], [0.308, 5.333, 9.5], [9.31, 10.138, 13.109], [3.072, 5.409, 9.568], [4.297, 10.583, 12.589], [5.546, 10.61, 11.55], [0.465, 4.179, 5.897], [3.65, 2.209, 5.62], [3.225, 5.145, 14.232], [7.496, 10.55, 23.251], [2.248, 3.538, 23.268], [7.796, 8.814, 19.186], [2.248, 10.543, 23.256], [4.691, 7.035, 23.317], [2.508, 8.81, 19.127], [6.12, 3.539, 21.777], [9.935, 3.542, 23.314], [7.495, 3.546, 23.244], [0.875, 10.544, 21.784], [9.937, 7.046, 23.308], [9.14, 1.688, 17.675], [2.448, 2.028, 14.418], [8.947, 10.501, 19.406], [6.896, 2.514, 14.482], [5.24, 3.414, 17.91], [7.742, 5.326, 19.156], [2.248, 7.046, 23.267], [4.692, 3.533, 23.312], [0.877, 3.545, 21.793], [2.25, 5.248, 19.236], [9.327, 3.409, 15.731], [10.261, 5.293, 21.499], [5.106, 10.543, 17.874], [2.284, 8.791, 21.305], [1.156, 10.554, 19.556], [6.398, 10.591, 19.582], [1.118, 1.896, 17.634], [7.532, 8.793, 21.3], [10.278, 7.067, 18.056], [10.259, 8.795, 21.493], [1.084, 7.046, 19.658], [2.287, 5.296, 21.312], [8.79, 8.794, 22.882], [3.54, 1.786, 22.89], [7.814, 1.755, 19.222], [3.62, 3.794, 19.02], [7.534, 5.301, 21.295], [2.46, 1.837, 19.08], [4.691, 10.536, 23.315], [3.573, 6.854, 19.108], [9.937, 10.544, 23.307], [8.787, 1.794, 22.878], [7.531, 1.794, 21.293], [3.621, 10.545, 19.336], [4.501, 6.65, 16.075], [10.26, 1.797, 21.494], [5.004, 1.787, 21.493], [5.116, 10.504, 15.818], [9.026, 5.508, 17.524], [5.009, 5.29, 21.502], [3.54, 8.785, 22.89], [3.905, 8.821, 17.563], [5.195, 7.127, 17.968], [8.787, 5.293, 22.882], [10.395, 10.486, 17.837], [6.122, 10.539, 21.782], [1.129, 3.537, 19.667], [6.395, 3.456, 19.635], [8.906, 7.049, 19.526], [2.284, 1.798, 21.305], [5.008, 8.787, 21.499], [10.175, 10.736, 15.771], [7.497, 7.045, 23.261], [6.184, 5.296, 17.802], [0.878, 7.044, 21.79], [6.126, 7.04, 21.787], [3.543, 5.287, 22.895], [10.178, 3.592, 17.586], [6.386, 7.066, 19.664], [1.049, 5.294, 17.621], [6.569, 1.794, 17.52], [6.887, 10.196, 12.352], [9.385, 8.13, 13.188], [9.155, 8.732, 17.605], [4.154, 8.714, 15.613], [8.162, 6.717, 13.363], [0.517, 8.145, 12.332], [2.646, 9.455, 14.309], [8.517, 1.687, 11.495], [3.988, 1.783, 17.592], [1.009, 0.482, 14.092], [4.713, 3.928, 16.006], [1.161, 8.727, 17.653], [8.885, 3.599, 19.192], [6.16, 6.927, 12.689], [8.222, 1.442, 15.714], [4.65, 1.907, 14.852], [8.03, 4.439, 14.138], [6.411, 8.756, 17.694], [2.407, 3.653, 12.963]]}, "run_times": ["melt and quench of 2 cells with the learned potential PET-MAD, 64 runs (163 atoms): 2,088 to 6,359 s each on 4 vCPUs (AMD EPYC, Intel Xeon).", "r²SCAN relaxation, 127 runs (163 atoms): 118 to 863 s each on 16 vCPUs (AMD EPYC, Intel Xeon).", "HSE06 single point, 4 runs (163 atoms): 732 to 803 s each on 16 vCPUs (AMD EPYC, Intel Xeon)."]}